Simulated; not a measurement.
{"formula": "Mg8IrAg2", "space_group": "C2/m", "property": "Mössbauer parameters", "of": {"nucleus": "193Ir"}, "method": {"name": "r²SCAN", "program": "dft", "known_error": "These runs use's own PAW data, which differ from the ground state's."}, "notes": ["Spin–orbit coupling is left out, which can move the gradients at and beside Ir. In our tests it moved some heavy elements' by next to nothing, and Bi's in Bi₂Se₃ by over half."], "structure": {"cell": {"a": 14.997, "b": 4.61, "c": 6.665, "beta": 112.85}, "sites": [["Mg", "4i", 0.1094, 0, 0.4232], ["Mg", "4i", 0.1599, 0, 0.9191], ["Mg", "4i", 0.3252, 0, 0.772], ["Mg", "4i", 0.4795, 0, 0.2184], ["Ir", "2a", 0, 0, 0], ["Ag", "4i", 0.3133, 0, 0.3307]], "relaxed_in": "r²SCAN", "starting_structure": "a calculated one from the Alexandria database"}, "values": {"sites": {"Ir": {"isomer_shift_mm_per_s": 0.55, "quadrupole_splitting_mm_per_s": -1.06, "Vzz_1e21_V_per_m2": -6.74, "asymmetry": 0.31, "Vzz_axis": "at 41° to its shortest bond (to Mg)"}}}, "ground_state": {"method": "r²SCAN", "program": "dft", "energy_above_hull_meV_per_atom": 44, "magnetic_order": "none"}, "notes_on_the_results": {"notes": ["The parameters are for atoms at rest. Velocities are for the γ ray of 73 keV. The splitting has the sign of eQVzz, for the ground level's tabulated quadrupole moment Q of +751 mb (Stone, IAEA, INDC(NDS)-0833, 2021).", "At Ir, a coarser mesh of k-points changes the quadrupole splitting by 0.12 mm/s.", "By Löwdin's projections in the DFT code, Ir's d orbitals hold 8.83 electrons, and dxy + dx²−y² − (dxz + dyz)/2 − dz² is −0.03, with z along the axis of Vzz. These counts move charge from anions to cations, so they compare only between sites with like neighbours, and to about 0.03 electron. A positive imbalance makes Vzz more positive, but uneven p orbitals, which aren't counted, often outweigh it.", "The isomer shift is against Ir metal, from the density at the nucleus by a straight line that is fitted to the measured shifts of 7 sites. So few sites make the known error itself unsure, and five of them are complex ions, which we calculated in salts of our own choice."]}, "run_times": {"this_property": ["r²SCAN single point with electric field gradients (11 atoms, 960 k-points): 3.1 min on 4 vCPUs (Intel Xeon).", "r²SCAN single point with electric field gradients on a coarser k-mesh as a check (11 atoms, 432 k-points): 31 s on 4 vCPUs (Intel Xeon).", "r²SCAN single point (11 atoms, 432 k-points): 9 s on 16 vCPUs (AMD EPYC).", "Together these used 17 vCPU-minutes."]}}